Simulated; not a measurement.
{"formula": "CeWO4Cl", "space_group": "P2_1/c", "property": "the gap and the moments in a hybrid functional", "method": {"name": "a hybrid functional, starting from the crystal as relaxed in r²SCAN+U (U = 1 eV on Ce and 3 eV on W)", "program": "dft", "settings": {"hybrid": "PBE0"}, "run_in": "PBE0", "as_run": ["The DFT code calculated the crystal as relaxed in r²SCAN+U, with no atom moved and in its magnetic order, in PBE0, which has 25% exact exchange at every range, with the rest of exchange and correlation from PBE."], "in_general": "Bands and any moments are made self-consistent in the hybrid from the ground state's magnetic order, with atoms held and without spin–orbit coupling. The less a crystal screens, the more exact exchange it needs. In our tests against 125 nonmagnetic solids' measured gaps, HSE06 was mostly nearer where PBE0 gave under 5 eV, which averaged 0.5 too wide. PBE0 was nearer above. Beyond 6.5 eV both fell short. The DFT code gives the levels and the moments, and our own scripts find the band edges among them."}, "notes": ["The DFT code calculated the crystal as relaxed in r²SCAN+U, with no atom moved and in its magnetic order, in PBE0, which has 25% exact exchange at every range, with the rest of exchange and correlation from PBE."], "structure": {"cell": {"a": 19.69, "b": 5.961, "c": 7.734, "beta": 101.31}, "sites": [["Ce", "4e", 0.1049, 0.193, 0.1787], ["Ce", "4e", 0.3951, 0.6947, 0.574], ["W", "4e", 0.1776, 0.7486, 0.4875], ["W", "4e", 0.3225, 0.248, 0.8104], ["O", "4e", 0.1333, 0.0188, 0.4734], ["O", "4e", 0.1353, 0.0138, 0.91], ["O", "4e", 0.1701, 0.6854, 0.7148], ["O", "4e", 0.2321, 0.2482, 0.241], ["O", "4e", 0.2679, 0.7419, 0.0091], ["O", "4e", 0.3295, 0.1851, 0.0449], ["O", "4e", 0.3652, 0.5136, 0.2759], ["O", "4e", 0.3667, 0.5186, 0.8398], ["Cl", "4e", 0.0103, 0.734, 0.6311], ["Cl", "4e", 0.4896, 0.234, 0.1206]], "relaxed_in": "r²SCAN+U (U = 1 eV on Ce and 3 eV on W)", "starting_structure": "a measured one from the Crystallography Open Database"}, "values": {"band_gap_by_PBE0_in_eV": 3.68}, "notes_on_the_results": {"notes": ["Band gap (PBE0): 3.68 eV, direct, at the zone-boundary point k = (0.5, 0, 0). Both edges belong to the majority spin. The conduction bands are as low at Γ, to within 0.01 eV. That is from a start with the d or f orbitals filled another way. From the usual start a spin turned over, and the run ended within 1 meV per atom of it, with no atom moved. r²SCAN+U's own gap is 1.39 eV, and direct. Here k is in the reciprocal axes of the conventional cell.", "Moments in PBE0: Ce2 0.95 (0.95 before), Ce1 0.95 (0.95 before) μB, with a net moment of 0.50 μB per formula unit."]}, "run_times": {"this_calculation": ["PBE0 single point with band energies, with its SCF unconverged (56 atoms, 8 k-points, bands at 4 k-points, spin-polarised): 5.9 min on 32 vCPUs (Intel Xeon).", "PBE0 single point with band energies, 2 runs (56 atoms, 8 k-points, bands at 4 k-points, spin-polarised): 31 min to 1.8 h each on 32 vCPUs (AMD EPYC).", "PBEsol+U single point, with its SCF unconverged, 2 runs (56 atoms, 4 k-points, spin-polarised): 7.3 to 12 min each on 4 vCPUs (AMD EPYC).", "PBEsol+U single point (56 atoms, 4 k-points, spin-polarised): 10 min on 16 vCPUs (Intel Xeon).", "PBEsol+U single point (56 atoms, 4 k-points, spin-polarised): 2.6 min on 4 vCPUs (AMD EPYC).", "PBEsol+U search for the lowest filling of the orbitals (56 atoms, 4 k-points, spin-polarised, light settings): 7.2 min on 16 vCPUs (Intel Xeon).", "Together these used 83 vCPU-hours."]}}